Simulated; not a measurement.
{"formula": "Pd2CuIn", "space_group": "Pmmn", "property": "plasma frequency and Fermi velocity", "method": {"name": "r²SCAN", "program": "The DFT code and BoltzTraP2 26.3.1", "known_error": "In our tests on 28 metals, its plasma frequencies missed the measured ones by 13% in the median and were mostly too high, most of all in the magnets Fe and FeSn, at 1.7 and 2.6 times the measured."}, "notes": ["BoltzTraP2 interpolated the bands from 678 irreducible k-points. The sums over the Fermi surface are at 300 K, without spin–orbit coupling. The plasma frequency is Drude's, unscreened. All electrons are taken to have one mean free path λ, which isn't calculated. Correlations that make electrons heavier are left out."], "caution": "The crystal's structure or ground state is in some doubt; see the notes after the results.", "values": {"plasma_frequency_eV": 6.94, "rms_fermi_velocity_1e5_m_per_s": 9.86, "resistivity_times_mean_free_path_1e-16_ohm_m2": 10.3, "lowest_plasma_frequency_eV": 5.71, "highest_plasma_frequency_eV": 7.58, "resistivity_times_mean_free_path_along_best_axis_1e-16_ohm_m2": 8.52, "resistivity_times_mean_free_path_along_worst_axis_1e-16_ohm_m2": 15.9}, "structure": {"origin_choice": 2, "cell": {"a": 4.547, "b": 5.815, "c": 4.612}, "sites": [["Pd", "4e", 0.25, -0.0001, 0.211], ["Cu", "2a", 0.25, 0.25, 0.7182], ["In", "2b", 0.25, 0.75, 0.7082]], "relaxed_in": "r²SCAN", "starting_structure": "a calculated one from the Alexandria database"}, "ground_state": {"method": "r²SCAN", "program": "dft", "energy_above_hull_meV_per_atom": 16, "magnetic_order": "none"}, "notes_on_the_results": {"notes": ["The plasma frequency is 7.58 eV along a, 7.37 along c and 5.71 along b, with a root mean square of 6.94. On their own k-mesh, these sums have 0.29 states per eV and atom at the Fermi level.", "The resistivity times λ is 8.52 × 10⁻¹⁶ Ω m² along a, 9.05 along c and 15.9 along b, with a harmonic mean of 10.3.", "The remaining notes are on the crystal's structure and ground state.", "The crystal lies 16 meV per atom above another structure of this formula, one from OQMD in space group I4/mmm."]}, "run_times": {"this_property": ["r²SCAN single point with band energies (8 atoms, 360 k-points, bands at 112 k-points): 32 s on 4 vCPUs (Intel Xeon).", "r²SCAN single point with band energies, 4 runs (8 atoms, 360 k-points): from 10 s (bands at 280 k-points) to 19 s (bands at 320 k-points) on 16 vCPUs (Intel Xeon), summing to 56 s.", "BoltzTraP2, band interpolation and Boltzmann transport, 3 runs (8 atoms, 6 bands): from 9 s (280 irreducible k-points) to 11 s (112 irreducible k-points) on 4 vCPUs (AMD EPYC), summing to 30 s.", "Together these used 19 vCPU-minutes."]}}